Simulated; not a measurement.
{"formula": "CsNaPtBi2", "space_group": "Cmcm", "property": "band gap", "method": {"name": "HSE06, without phonons or spin–orbit coupling, but for the values that name the coupling", "program": "dft", "known_error": "In our tests on nine compounds of Pd, Pt or Ir without moments, none an oxide, fluoride or chloride, HSE06 missed the measured gap by 0.3 eV on average, either way."}, "notes": ["HSE06's band edges were sought on its k-mesh, at points where the ground state's bands lie at or near their edges, and where its own levels pointed to a narrower gap. So a place that symmetry doesn't fix is usually taken from those bands, and is only rough.", "The change that spin–orbit coupling makes to the gap is from HSE06 made self-consistent with it.", "Coordinates of k are in the reciprocal axes of the conventional cell."], "values": {"band_gap_eV": 0.71, "gap_type": "indirect", "valence_top_at": "near k = (0, 0.91, 0.44)", "conduction_bottom_at": "near k = (0.47, 0.01, 0)", "least_direct_gap_eV": 0.88, "least_direct_gap_at": "near k = (0.47, 0.01, 0)", "band_gap_with_spin_orbit_eV": 0.65, "least_direct_gap_with_spin_orbit_eV": 0.83}, "structure": {"cell": {"a": 7.333, "b": 13.747, "c": 6.517}, "sites": [["Cs", "4c", 0, 0.3914, 0.25], ["Na", "4c", 0, 0.8225, 0.25], ["Pt", "4a", 0, 0, 0], ["Bi", "8g", 0.2029, 0.1197, 0.25]], "relaxed_in": "r²SCAN+rVV10", "starting_structure": "a calculated one, made by putting other elements into a structure from the Materials Project or the Crystallography Open Database and relaxing it with the learned potential PET-OMat"}, "ground_state": {"method": "r²SCAN+rVV10", "program": "dft", "energy_above_hull_meV_per_atom": 30, "band_gap_eV": 0.31, "band_gap_with_spin_orbit_eV": 0.38, "magnetic_order": "none"}, "notes_on_the_results": {"notes": ["The coupling changes the ground state's gap by at most a third, and on average narrows its direct gaps by under a third of the least one, so the bands are taken not to be inverted by it."]}, "run_times": {"this_property": ["HSE06 single point with band energies, 3 runs (10 atoms): from 28 s (3×3×3 k-mesh, bands at 7 k-points) to 58 s (48 k-points, bands at 5 k-points) on 16 vCPUs (Intel Xeon), summing to 2.1 min.", "HSE06+SOC single point with band energies (10 atoms, 36 k-points, bands at 3 k-points): 3.6 min on 32 vCPUs (Intel Xeon).", "Together these used 2.5 vCPU-hours."]}}